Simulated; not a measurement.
{"formula": "LaAg2TeO6", "space_group": "P2_1/c", "property": "magnetic ground state among collinear orders", "method": {"name": "r²SCAN", "program": "dft", "known_error": "On oxides and halides that come out as metals without a U in our tests, it told rightly whether a magnet has a net moment or is an antiferromagnet in 25 of 44, and gave moments to 32 of 38 that have no magnetic order. Its competing phases and elements may have used any of our builds. Put on one zero, their energies agreed within 0.13 meV per atom in nine of ten, but about one magnetic run in fifty ended in another state."}, "notes": ["The moments are spins alone, and a site's is that within a sphere whose radius is about 0.4 of its atom's shortest bond.", "A label such as O1 counts that element's sites, in the structure's order.", "The values with spin–orbit coupling rest on a further run, with no atom moved and the spins started along c. All the others leave it out.", "Without a U, r²SCAN can turn an insulating oxide or halide with moments into a metal.", "r²SCAN can give a metal moments that are too large, or that the real one lacks, and can choose the wrong order."], "caution": "Some of these results are doubtful; see the notes after them.", "values": {"magnetic_order": "ferromagnetic", "kind_of_order_is_decided_in_this_method": false, "net_moment_μB_per_formula_unit": 1.0, "magnetisation_T": 0.085, "site_moments_μB": {"Ag": 0.22, "O1": 0.15, "O2": 0.06, "O3": 0.08}, "spin_polarisation_at_fermi_level_percent": -90, "whole_band_gap_of_the_insulating_spin_eV": 2.09, "with_spin_orbit": {"sizes_of_spin_moments_μB": {"Ag": 0.21}, "net_spin_moment_μB_per_formula_unit": 0.99}, "without_it_on_the_same_k_points": {"sizes_of_spin_moments_μB": {"Ag": 0.22}, "net_spin_moment_μB_per_formula_unit": 1.0}, "list_of_orders": [{"order": "parallel spins", "energy_meV_per_magnetic_atom": 0}, {"order": "spins opposed in half of the Ag–Ag pairs at 3.93 Å and none at 3.99 Å", "energy_meV_per_magnetic_atom": 3.9}, {"order": "spins opposed in all of the Ag–Ag pairs at 3.93 Å and all at 3.99 Å", "energy_meV_per_magnetic_atom": 3.9}, {"order": "spins opposed in all of the Ag–Ag pairs at 3.93 Å and none at 3.99 Å", "energy_meV_per_magnetic_atom": 7.5}]}, "structure": {"cell": {"a": 5.606, "b": 5.925, "c": 9.893, "beta": 123.61}, "sites": [["Ag", "4e", 0.2481, 0.0548, 0.7349], ["La", "2a", 0, 0, 0], ["Te", "2d", 0.5, 0, 0.5], ["O", "4e", 0.1561, 0.0839, 0.2875], ["O", "4e", 0.2785, 0.6833, 0.0486], ["O", "4e", 0.4245, 0.2459, 0.094]], "relaxed_in": "r²SCAN", "starting_structure": "a calculated one from the Alexandria database"}, "ground_state": {"method": "r²SCAN", "program": "dft", "energy_above_hull_meV_per_atom": 72}, "notes_on_the_results": {"notes": ["By their coarse meshes of k-points, the list's energies can be several meV off.", "The polarisation is averaged over about 0.1 eV, and is negative since it favours the minority spin.", "The magnetic order is undecided, since the lowest states are too close to rank with confidence. One of them has opposed spins and no net moment, and the values are for another.", "This is the lowest state found from 14 collinear starts. The list's distances and energies, per Ag, are from rougher runs with fewer k-points, on the structure relaxed from parallel spins. With the full k-points, and relaxed only where that promised a gain, the best other state of short period lies 3.7 meV per Ag higher. An order that turns over less often, as with two layers up and two down, or unevenly, as with one spin in four, lies closer to parallel spins, at +3.1 meV per Ag with the full k-points, but isn't counted as the best other state. The list leaves out further states, from +8.0 up.", "It is a half-metal, with its gap in the majority spin. The polarisation's average reaches an edge of that gap, so the polarisation isn't a half-metal's 100% in the other spin, and the crystal may only be near one."]}}